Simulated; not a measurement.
{"formula": "NbSb3O8", "space_group": "Pc", "property": "orbital make-up of the electronic states", "method": {"name": "r²SCAN, with Löwdin's projections of the states", "program": "our DFT code", "known_error": "In our tests on 61 crystals, our DFT code and VASP agreed within 0.05 eV on a centre and 1 point on a share nine times in ten, but another choice of orbitals often changes a share by 10 to 60% of itself, and typically moves a centre by 0.1 eV, or by 0.3 for an early metal's d and 0.7 for a metal's p."}, "notes": ["Our DFT code projects the states on free atoms' orbitals, made orthogonal by Löwdin's method, and our own script averages over energy, so counts and shares are approximate.", "A shell's centre is the mean energy of the middle 80% of its filled states, over all its element's atoms, and its marks are the means around their 10% and 90% points. Its count includes its share of the bonds, so a formally empty shell has one too.", "What a shell has below the lowest energy that is counted, as in the 2s bands of N, O and F, is left out, so its count can be short.", "Energies are from the valence-band top, and states are counted down to −12 eV, or −17 for Sb 5s. A shell may have gaps between its marks, so its centre is a mean and needn't be a level. Weight in a distant band can pull a mark far out, and the centre too.", "The shares of the highest filled and the lowest empty state are means over any states that are degenerate with them. Those within 0.3 eV can differ, since a flatter band nearby can outweigh that state.", "The rest of the states lies in shells that aren't named, such as most elements' outer s, or in no orbital, as between the atoms. Most metals' empty p shells aren't projected on, so their neighbours' counts and shares take in part of that weight.", "These states are calculated without spin–orbit coupling, which would split Sb 5p.", "The remaining notes are on the crystal's structure and ground state.", "The gap in r²SCAN is typically 20 to 30% too narrow, by our tests."], "caution": "The crystal's structure or ground state is in some doubt; see the notes after the results.", "values": {"filled_shells": {"Nb 4d": {"electrons_per_atom": 2.5, "centre_eV": -4.12, "lower_mark_eV": -6.5, "upper_mark_eV": -1.9}, "Sb 5s": {"electrons_per_atom": 1.3, "centre_eV": -6.38, "lower_mark_eV": -9.4, "upper_mark_eV": -0.4}, "Sb 5p": {"electrons_per_atom": 1.3, "centre_eV": -4.13, "lower_mark_eV": -6.1, "upper_mark_eV": -0.8}, "O 2p": {"electrons_per_atom": 5.0, "centre_eV": -3.01, "lower_mark_eV": -6.4, "upper_mark_eV": -1.0}}, "shares_within_0.3_eV_of_the_valence_band_top_percent": {"O 2p": 58, "Sb 5s": 22, "Sb 5p": 15, "Nb 4d": 2, "the rest": 2}, "shares_within_0.3_eV_of_the_conduction_band_bottom_percent": {"Nb 4d": 46, "Sb 5s": 17, "Sb 5p": 14, "O 2p": 13, "the rest": 11}, "shares_of_the_highest_filled_state_percent": {"O 2p": 53, "Sb 5s": 25, "Sb 5p": 16, "Nb 4d": 3, "the rest": 2}, "shares_of_the_lowest_empty_state_percent": {"Nb 4d": 42, "Sb 5s": 19, "Sb 5p": 15, "O 2p": 12, "the rest": 13}}, "structure": {"cell": {"a": 4.893, "b": 5.511, "c": 12.837, "beta": 112.31}, "sites": [["Nb", "2a", 0, 0.1232, 0], ["Sb", "2a", 0.2885, 0.2167, 0.7496], ["Sb", "2a", 0.5149, 0.3792, 0.5067], ["Sb", "2a", 0.7061, 0.2745, 0.2558], ["O", "2a", 0.1741, 0.3951, 0.9601], ["O", "2a", 0.2442, 0.1072, 0.4571], ["O", "2a", 0.3276, 0.0998, 0.1641], ["O", "2a", 0.4995, 0.3991, 0.6649], ["O", "2a", 0.5128, 0.4291, 0.3523], ["O", "2a", 0.6865, 0.0697, 0.8525], ["O", "2a", 0.7651, 0.3306, 0.0603], ["O", "2a", 0.8597, 0.1683, 0.5649]], "relaxed_in": "r²SCAN", "starting_structure": "a calculated one from the Materials Project"}, "ground_state": {"method": "r²SCAN", "program": "our DFT code", "energy_above_hull_meV_per_atom": 3, "magnetic_order": "none"}, "notes_on_the_results": {"notes": ["The remaining notes are on the crystal's structure and ground state.", "Learned potentials relaxed some other structures of this formula and put them higher, and DFT didn't calculate them, so one may still be lower."]}, "run_times": {"this_property": ["Our DFT code, r²SCAN single point with density of states (24 atoms, 75 k-points, 600-point k-mesh for the density of states): 2.2 min on 16 vCPUs (AMD EPYC)."]}}